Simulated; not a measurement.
{"formula": "Cs3MnO3", "space_group": "P-1", "property": "magnetic ground state among collinear orders", "method": {"name": "r²SCAN", "program": "dft", "known_error": "On insulators without a U in our tests, it told rightly whether a magnet has a net moment or is an antiferromagnet in 124 of 135, missed measured ordered moments by 0.4 μB on average, and gave an order to 9 of 22 that really have none."}, "notes": ["The moments are spins alone, and a site's is that within a sphere whose radius is about 0.4 of its atom's shortest bond.", "A label such as O2 counts that element's sites, in the structure's order."], "caution": "Some of these results are doubtful; see the notes after them.", "structure": {"cell": {"a": 6.959, "b": 7.392, "c": 7.363, "alpha": 77.99, "beta": 63.38, "gamma": 89.33}, "sites": [["Cs", "2i", 0.0094, 0.1594, 0.1445], ["Cs", "2i", 0.4304, 0.9548, 0.292], ["Cs", "2i", 0.4618, 0.5337, 0.7487], ["Mn", "2i", 0.0061, 0.6469, 0.3401], ["O", "2i", 0.1391, 0.6004, 0.5259], ["O", "2i", 0.2208, 0.2299, 0.676], ["O", "2i", 0.2383, 0.7736, 0.097]], "relaxed_in": "r²SCAN", "starting_structure": "a calculated one from the Open Quantum Materials Database"}, "values": {"magnetic_order": "antiferromagnetic", "kind_of_order_is_decided_in_this_method": true, "net_moment_μB_per_formula_unit": 0.0, "site_moments_μB": {"Mn": [2.99, -2.99], "O2": [0.05, -0.05], "O3": [0.06, -0.06]}, "list_of_orders": [{"order": "the ground state's order (spins opposed in all of the Mn–Mn pairs at 2.88 Å, all at 5.86 Å, all at 6.12 Å and all at 6.59 Å)", "energy_meV_per_magnetic_atom": -34}, {"order": "spins opposed in all of the Mn–Mn pairs at 2.88 Å, none at 5.86 Å, none at 6.12 Å and all at 6.59 Å", "energy_meV_per_magnetic_atom": -34}, {"order": "spins opposed in all of the Mn–Mn pairs at 2.88 Å, all at 5.86 Å, none at 6.12 Å and none at 6.59 Å", "energy_meV_per_magnetic_atom": -33}, {"order": "spins opposed in all of the Mn–Mn pairs at 2.88 Å, none at 5.86 Å, all at 6.12 Å and none at 6.59 Å", "energy_meV_per_magnetic_atom": -33}, {"order": "parallel spins", "energy_meV_per_magnetic_atom": 0}]}, "ground_state": {"method": "r²SCAN", "program": "dft", "energy_above_hull_meV_per_atom": 0}, "notes_on_the_results": {"notes": ["By their coarse meshes of k-points, the list's energies can be several meV off.", "Spins are opposed in all of the Mn–Mn pairs at 2.82 Å. The spins form alternating (010) layers, 2.1 to 5.1 Å apart.", "This is the lowest state found from 16 collinear starts. The list's distances and energies, per Mn, are from rougher runs with fewer k-points, on the structure relaxed from parallel spins. With the two compared states relaxed and with the full k-points, this state lies 42 meV per Mn below parallel spins. The list leaves out further states, from −33 up.", "Without a U, the gap in r²SCAN of a compound with moments on an open d shell can be several times too narrow."]}}